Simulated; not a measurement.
{"formula": "Zr3Pt4", "space_group": "R-3", "property": "Bader charges", "method": {"name": "r²SCAN, with Bader's analysis of the density", "program": "our DFT code", "known_error": "In our tests on over 100 crystals, our DFT code's and VASP's mean charges of an element differed by 0.01 e in the median, and by about 0.3 e at most, in perchlorates, where our DFT code's match a calculation with all the electrons."}, "notes": ["Sites are numbered by element in the order of the structure's list, and are given only where an element's atoms differ by 0.05 e or more.", "A Bader charge is not an oxidation state: in a salt it's usually smaller, and in an alloy it also counts how the atoms share the space.", "Our own script averages the atoms' charges, and gives any maximum of the density on a bond between two like atoms of a non-metal or metalloid to those atoms.", "Electrons between the atoms, as in an electride, count as an atom's unless the density has a maximum there.", "The values leave out spin–orbit coupling."], "values": {"mean_charges_e": {"Zr": 1.85, "Pt": -1.39}, "charges_of_unlike_sites_e": {"Pt1": -1.31, "Pt2": -1.09, "Pt3": -1.45}, "mean_basin_volumes_Å3": {"Zr": 12.7, "Pt": 22.3}}, "structure": {"cell": {"a": 12.606, "c": 5.548}, "sites": [["Zr", "18f", 0.0432, 0.2158, 0.2274], ["Pt", "3a", 0, 0, 0], ["Pt", "3b", 0, 0, 0.5], ["Pt", "18f", 0.0539, 0.2703, 0.711]], "relaxed_in": "r²SCAN", "starting_structure": "a calculated one from the Materials Cloud three-dimensional crystals database, as copied in the data set Massive Atomic Diversity"}, "ground_state": {"method": "r²SCAN", "program": "our DFT code", "energy_above_hull_meV_per_atom": 34, "magnetic_order": "none"}, "run_times": {"this_property": ["Our DFT code, r²SCAN single point with Bader charges (14 atoms, 432 k-points): 17 s on 16 vCPUs (AMD EPYC)."]}}